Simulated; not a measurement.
{"formula": "PtS2", "space_group": "Pbca", "property": "lattice thermal conductivity", "of": {"temperature_K": 600}, "method": {"name": "the phonons' Boltzmann equation by relaxation times, with three-phonon and isotope scattering, and wave-like tunnelling between branches, on forces from r²SCAN+rVV10", "program": "The DFT code and phono3py 4.13, with our own scripts for the force constants", "known_error": "In our tests near 300 K, some in PBEsol, crystals that were too anharmonic for this method or had imaginary modes came out at 0.3 to 4 times the measured value."}, "notes": ["The values leave out spin–orbit coupling.", "The remaining notes are on the crystal's structure and ground state.", "The gap in r²SCAN+rVV10 is typically 20 to 30% too narrow, by our tests."], "caution": "Some of these results are doubtful; see the notes after them.", "values": {"conductivity_W_per_m_K": null}, "structure": {"cell": {"a": 5.435, "b": 5.52, "c": 7.985}, "sites": [["Pt", "4a", 0, 0, 0], ["S", "8c", 0.1072, 0.113, 0.4206]], "relaxed_in": "r²SCAN+rVV10", "starting_structure": "a calculated one from the Alexandria database"}, "ground_state": {"method": "r²SCAN+rVV10", "program": "dft", "energy_above_hull_meV_per_atom": 76, "magnetic_order": "none"}, "notes_on_the_results": {"notes": ["The conductivity isn't settled, since the fitted force constants give imaginary phonons, among them one of 5i cm⁻¹ at Γ, moving the atoms mostly along b, with 76% of its kinetic energy on Pt and 24% on S, which may be the fit's error or a real instability.", "With the imaginary modes simply left out, phono3py gives 15 W/(m K) at 600 K, as a mean over directions, with principal values from 1.6 to 23. That is by relaxation times and tunnelling, and without four-phonon scattering. It may be far off, and counts as no value. In our test in DFT, five real crystals with modes of up to 110i cm⁻¹ came out at 0.3 to 1.9 times their measured conductivities.", "Its harmonic spectrum, by frozen waves, leaves it unsettled whether any mode is imaginary. The lowest came out at 7i cm⁻¹ at Γ.", "The remaining notes are on the crystal's structure and ground state.", "The crystal lies 76 meV per atom above another structure of this formula, a measured one (COD 1541044) in space group P-3m1."]}, "run_times": {"this_property": ["Drawing of randomly displaced supercells: 1 s on 4 vCPUs (AMD EPYC).", "r²SCAN+rVV10 single point, 116 runs: from 5 s (36 atoms, 12 k-points) to 32 s (60 atoms, 2×2×2 k-mesh) on 16 vCPUs, summing to 23 min.", "r²SCAN+rVV10 single point, 6 runs (36 atoms, 6 k-points): 25 to 26 s each on 4 vCPUs (Intel Xeon), summing to 2.5 min.", "r²SCAN DFPT permittivity and Born charges with their ground state (12 atoms, 96 k-points, further k-points of its own for the field's response): 37 s on 16 vCPUs (Intel Xeon).", "phono3py, harmonic phonons, after a fit of force constants to given forces (12 atoms, 693 q-points): 43 s on 16 vCPUs (AMD EPYC).", "phono3py, phonon Boltzmann transport by relaxation times with three-phonon scattering, after a fit of force constants to given forces (12 atoms, 693 q-points): 2.2 min on 16 vCPUs (AMD EPYC).", "Together these used 7.3 vCPU-hours."]}}